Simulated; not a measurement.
{"film": "Ir", "face": "Ir(111)", "precursor": "Ir(MeCp)(chd)", "co_reactants": ["NH3", "H2"], "abbreviations": {"MeCpH": "1-methylcyclopentadiene, C6H8", "MeCp": "methylcyclopentadienyl, C6H7", "chd": "1,3-cyclohexadiene, C6H8", "C6H6": "benzene, C6H6"}, "about": "A calculated cycle of thermal atomic layer deposition (ALD), in growth on one face of the film itself, so it says nothing of nucleation on another material. Its values are calculated, and use a measurement only where they say so. The precursor and the process may never have been tried, and volatility wasn't calculated. * marks an adsorbed species, (g) a gas and (s) a solid. Formulas show which atoms are joined, and no multiple bonds.", "caveat": "In rev-vdW-DF2's tests of this slab with Cl, CO and an adatom, a finer k-mesh than the energies' moved an energy of adsorption by up to 0.02 eV (1.0%), a wider cell (where the site was the same) by 0.05 eV (2.3%), and more held layers by 0.06 eV (2.9%), where the percentages are of those energies' mean size.", "series": ["Thermal ALD on Ir(111) with NH3 and then H2, in which the metal's precursor changes", "Thermal ALD on Ir(111) from Ir(MeCp)(chd), in which the co-reactant changes", "Thermal ALD from Ir(MeCp)(chd) and NH3 and then H2, in which the film or its face changes"], "conditions": "Ir(MeCp)(chd) at 10 Pa for 2 s, then NH3 at 100 Pa for 10 s, then H2 at 100 Pa for 10 s, each followed by 5 s in vacuum.", "method": {"slab": "The slab was cut from the crystal at rev-vdW-DF2's lattice (a = 3.859 Å), and is 11.1 Å thick, with its lowest 67% of atoms held.", "dft": "Plane-wave PAW DFT in our DFT code. Each adsorbed fragment and each step was calculated alone on a slab about 11 to 14 Å wide. Learned potentials proposed poses and paths, and rev-vdW-DF2 gave the structures and the adsorbates' harmonic vibrations. r²SCAN+rVV10, optB88-vdW and RPBE are single points on those. optB88-vdW is close kin to rev-vdW-DF2, so their agreement shows little. RPBE has no dispersion, and can leave a molecule unbound on those structures, which acts as a false barrier to its landing, so its kinetics means little for bulky precursors.", "network": "The steps were listed by rule: the loss of each ligand, the scissions of small fragments, chosen transfers of H and of ligands, and the ways to volatile products. A step outside that list may be faster. A metal complex or silane that any of our cycles doses is taken only in the pose in which it lands, even where a step makes it on the face. Some have a form that is lower by 0.2 to about 2 eV, so such a step can be far too slow. A larger ligand breaks down only by the one or two routes that a rough search with the learned potential PET-MAD found easiest, and takes H in one order. That choice matters: for one Ru precursor, adding other cycles' carbon fragments cut the growth 7 to 600 times, and the precursor's own deposition thousands of times.", "rates": "Harmonic transition-state theory, on the adsorbates' own modes less a saddle's lowest, with those under 50 cm⁻¹ raised to that, and ideal gases with their full entropy. There's no tunnelling, and equivalent paths count once. Diffusion and a molecule's landing in its adsorbed state are assumed to have no barrier. An atom joins or leaves a solid, with no barrier, as a bare adatom. On a flat face a lone one usually lies well above the solid, so the last ligand may leave more easily at a real step or island. A metal atom can also do so with one of the face's O, as at a kink, and in a further run with one halogen. Either can give etching, which may or may not be real. Where DFT's layers of a compound film's own elements, or of Al or Zn, gather into islands, atoms also pass straight between those and the solids, which can speed etching as well as growth, though a step's values are a lone adatom's. Other atoms first have to leave theirs.", "simulation": "Our own mean-field rate equations, with 15 sites a nm² and nothing fitted to measurements, ran from the clean face for up to 100 cycles. Residues can go on building up for thousands, so even a growth that isn't marked as still changing may later fall, or stop. By-products never return, one with a metal, Si or B but no C or H leaves no faster than its vapour pressure in that functional allows (where it isn't also a reactant, and the calculated solids and 100 Pa of O2 can make it up; RPBE's is often many powers of ten above the others', and can give false etching), and the face keeps its structure. In a cycle, residues stay on top and block the face, and a solid that their chemical potentials favour is only noted. The precursor was also run by itself, on the steps that all its cycles on this face share, and once more with its metal's carbides, nitrides, oxides and phosphides free to grow and one atomic layer of the film within reach. Any carbon of its own can also become graphite, with no barrier, in a third such run, and in no other. In those three its own O, and its N except on a nitride, are crowded as its other fragments are. No other solid has a surface of its own, so the model can miss the growth of an oxide that ends a real window. The cycles ended sooner only where they repeated exactly, or were very slow to integrate. Any others are marked as still changing if their deposit varied by over 5% plus 0.005 atoms a nm² in the last 30, unless they swing. A swing's mean can depend on the time steps. Bare foreign adatoms that are under 1e-20 a site name no solid, unless the face also holds islands of them, or bare carbon chains.", "crowding": "A fragment's binding weakens as in DFT's layers of it, or of one with the same two or more atoms other than H, and steeply beyond the densest, which a small cell can make too sharp for a large ligand. Any other, and NH3, is raised by the layer's spreading pressure times its van der Waals footprint, and if it's volatile by at most its binding. Any attraction in DFT's layers is left out, unless single atoms gather into islands. A gas with a calculated vapour pressure counts as volatile above 1e-4 Pa, a sharp switch that can itself start or stop the growth. Only this cycle's own layers lend their curves, so another cycle on this face may crowd the same fragment differently. A molecule that may lie on top of the layer takes almost no room, so one that evaporates slowly can pile up past a layer. A metal complex's saddle is raised as its reactants are, and any other by the mean of its two sides. There are no hydrogen bonds between unlike species, so NH3 and H2O are hindered too much. In 5678 of our rev-vdW-DF2 calculations of a fragment or a saddle in a layer of another, made after this rule was chosen, the mean rise was 0.52 eV, and 0.80 eV by this rule, whose mean error was 0.50 eV (77% of the rises' mean size). 40% of those layers were of O, CO, Cl or F, and 75% on pure metals. A full layer can jam, since a step's products need their whole size in it, which can give a false lack of growth. Growth can be very sensitive to those sizes: making one residue 7% smaller cut one cycle's a hundredfold, and giving fragments that differ only in H their own sizes, in place of one, moved some onsets by over 200 K, in several functionals alike. The model also assumes that H crowds only H, that bare metal atoms crowd only each other, that a co-reactant's own O, N, halogen, Si, B, Al or Zn species crowd only each other (but for O beside a halide or oxide precursor), and that all the rest crowd each other. In DFT's layers those groups do crowd each other. The assumption stands in for a real layer's defects and for reactions on top of it, so the groups' amounts can add up to more than a real face holds. One further run has a single group. Where a layer was calculated in two cells, and its lone fragment binds more strongly in the wider one than in the narrower, that gain counts as part of the crowding here, also for the fragments that take its curve, and so isn't in the printed steps."}, "checks_against_measurements": ["This model missed our pass mark against published processes (70% of each outcome right, and temperatures within 50 K, better than guessing their median and 75% in order). So did an earlier version, whose cases guided its changes. It ran at its own doses, on flat faces, and is fitted to no case, but wasn't built blind to any. Growth counted, self-limited or not, at any temperature that the paper tried, unless one foreign solid stayed favoured. The figures are rev-vdW-DF2's. Its new cases are too few for a pass. Of 6 processes that grew the metal, it grew it in 3, but all of those are just old cases with one more dose. In 6 that grew an oxide or a nitride, it grew no metal, but nothing else either. For 7 precursors, its temperatures of decomposition were a mean 219 K from the published ones (42% of the absolute temperature; +162 K with its sign), or 120 K (23%; +40 K) if their carbon can become graphite, against 85 K for guessing their median. Many of the published ones are only upper bounds, and one is disputed. On the old cases, which are no test of the changes, it grew the metal in 19 of the 24 that did (RPBE in 4, and rev-vdW-DF2 in 2 if every adsorbate crowds every other), and wrongly in 3 of the 11 that didn't. It was off by 78 K (16%; +58 K) in 18 lowest reported temperatures of growth, against 47 K for guessing, and by 267 K (50%; +255 K) in 8 of decomposition, or 126 K (24%; +37 K) with graphite, against 86 K. Temperatures outside 50 to 650 °C count as those ends, and without graphite 9 of the 15 precursors didn't decompose below 650 °C. Most of the processes that grew the metal burn the ligands of Ru, Rh or Ir, and none confirms the model's growth from a chloride, or of a silicide or an aluminide.", "Against the tabulated enthalpies of 26 whole reactions of 12 precursors (halides, carbonyls and RuO₄), for each molecule of precursor, the mean absolute error was 1.57 eV (47% of the mean size) in rev-vdW-DF2, 1.59 (47%) in r²SCAN+rVV10, 1.94 (57%) in optB88-vdW and 1.76 (52%) in RPBE. Every one was too far uphill in every method, so the methods' spread doesn't show this error. VASP repeated three of them in all but RPBE, and was a further 0.05 to 0.36 eV uphill (2% to 13% of the error). In rev-vdW-DF2, 93 differences between them of over 0.3 eV (5.1 on average) were 15% off, and 95% had the right sign. So rev-vdW-DF2 missed our pass mark (0.5 eV and 15%). For 3 that burn two precursors' ligands, the mean absolute error was 5.53 eV (8.9% of the mean size) in rev-vdW-DF2, 4.46 (7.1%) in r²SCAN+rVV10, 5.67 (9.1%) in optB88-vdW and 4.88 (7.8%) in RPBE. So rev-vdW-DF2 missed our pass mark (the same).", "Against 15 barriers of small molecules on Ru, Rh, Ir and NiAl, derived from measurements (three are those of functionals that match molecular beams, one of them RPBE), the mean absolute error was 0.41 eV (46% of the mean size) in rev-vdW-DF2, 0.50 (55%) in r²SCAN+rVV10, 0.35 (39%) in optB88-vdW and 0.16 (18%) in RPBE. On average rev-vdW-DF2 put the 7 from the gas 0.56 eV (77%) too low, the 5 splittings on the surface 0.29 eV (31%) too low and the 3 recombinations 0.28 eV (22%) too high. In rev-vdW-DF2, 29 differences between them of over 0.2 eV (0.87 on average) were 58% off, and 86% had the right sign. So rev-vdW-DF2 missed our pass mark (0.2 eV and 25%, with differences under 50% off and 85% right in sign). RPBE met it. Trends between faces are barely tested. No measured case had a halogen, a precursor or a large ligand, or was on Mo or a silicide.", "Against 9 binding energies of H, O and small molecules on Ru, Rh and Ir, derived from measurements, the mean absolute error was 0.33 eV (29% of the mean size) in rev-vdW-DF2, 0.49 (43%) in r²SCAN+rVV10, 0.33 (29%) in optB88-vdW and 0.29 (25%) in RPBE. In rev-vdW-DF2, all of them were too strong. RPBE's error is mostly that of NH₃ and two alkanes, which it binds too weakly or not at all. In rev-vdW-DF2, 7 differences between them of over 0.2 eV (0.61 on average) were 25% off, and 100% had the right sign. So rev-vdW-DF2 missed our pass mark (0.2 eV and 25%, with differences under 50% off and 85% right in sign). Trends between faces are barely tested. No measured case had a halogen, a precursor or a large ligand, or was on Mo or a compound."], "this_network": {"fragments": 75, "steps": {"with a saddle": 96, "with an estimated top": 4}, "layers": 13}, "how_steps_are_given": "Each functional's list is the reaction energy and the barrier (electronic, in eV), and log10 of the rate constant per second at 200, 300 and 400 °C. All are for the bare face, and count from reactants that lie apart, so crowding changes them. A rate is the constant times each reactant's coverage, and a landing's is for one site at its dose's pressure. The bonds and the prefactor are rev-vdW-DF2's, and the prefactor goes with the electronic barrier at 300 °C. The lists of fastest steps rank only scissions, chosen transfers and desorption, and not additions or most other reverse steps, which may be faster.", "cycle": {"simulation": "rev-vdW-DF2's at 400 °C", "outcome": "self-limited growth", "its last cycle's balance for each Ir atom, to two figures, without traces but with side reactions, which an endless supply of gas can make huge": "Ir(MeCp)(chd)(g) + 19 NH3(g) → Ir(s) + 0.33 C6H6(g) + 10 HCN(g) + 31 H2(g) + 4.7 N2(g)", "route": "One closed route along that cycle's net flows, for one unit of Ir. Others run beside it, so its net reaction needn't be the balance. On balance this route takes up no H2.", "net": {"reaction": "Ir(MeCp)(chd)(g) + 12 NH3(g) → Ir(s) + 12 HCN(g) + 39/2 H2(g)", "electronic energy, and free energy at 200, 300 and 400 °C with each gas at 1 bar, in eV": {"rev-vdW-DF2": [24.95, 8.49, 6.0, 3.45], "r²SCAN+rVV10": [27.83, 11.37, 8.87, 6.33], "optB88-vdW": [23.58, 7.11, 4.62, 2.08], "RPBE": [23.39, 6.92, 4.43, 1.89]}, "agreement": "The functionals agree on the sign at 300 °C, where they differ by up to 4.44 eV, or 74% of its mean size.", "by_other_methods": {"about": "Enthalpy at 298 K, partly from measurement. The gases and the solid's free atoms are in each method, in Gaussians, with rev-vdW-DF2's vibrations. The atoms condense by their elements' measured enthalpies of sublimation (CRC Handbook, 2000), and a compound forms from its elements in rev-vdW-DF2. It has no spin–orbit coupling, whose lowering of a heavy atom would put deposition further downhill. No rate or simulation uses it. Against the tabulated enthalpies of 12 reductions of gaseous halides and oxides by H₂, the mean absolute error was 0.46 eV (20% of the mean size) in ωB97M-V, 0.55 (23%) in ωB97M(2) and 0.35 (15%) in CCSD(T). So ωB97M-V missed our pass mark (0.5 eV and 15%). On the 26 reactions by which the slabs' methods were checked, the mean absolute error was 0.72 eV (21% of the mean size) in ωB97M-V, 0.85 (25%) in ωB97M(2) and 0.32 (9.4%) in CCSD(T). On the 3 that burn ligands, the mean absolute error was 1.68 eV (2.7% of the mean size) in ωB97M-V, 1.68 (2.7%) in ωB97M(2) and 0.32 (2.1%) in CCSD(T) (on the 1 that gave a value). No scored case had Rh or Ir.", "enthalpy_at_25_°C_eV": {"CCSD(T)": 19.96, "ωB97M-V": 21.46, "ωB97M(2)": 21.21}}}, "doses": [{"dose": "Ir(MeCp)(chd)", "sum": "Ir(MeCp)(chd)(g) → Ir(s) + 2 CCHCHCHC* + 9/2 H2(g) + 2 C*", "steps": [{"step": "Ir(MeCp)(chd)(g) → Ir(MeCp)(chd)*", "rev-vdW-DF2": [-1.18, 0.0, 3.6, 3.6, 3.6], "r²SCAN+rVV10": [-1.57, 0.0, 3.6, 3.6, 3.6], "optB88-vdW": [-1.26, 0.0, 3.6, 3.6, 3.6], "RPBE": [0.53, 0.53, -7.6, -6.5, -5.7]}, {"step": "Ir(MeCp)(chd)* → Ir(chd)* + (MeCp)*", "note": "Its top isn't a converged saddle, but is held where a learned potential's was.", "rev-vdW-DF2": [-2.94, 0.32, 9.7, 10.1, 10.4], "r²SCAN+rVV10": [-3.18, 0.25, 10.5, 10.8, 11.0], "optB88-vdW": [-2.81, 0.43, 8.5, 9.1, 9.6], "RPBE": [-2.25, 1.01, 2.3, 4.0, 5.2], "log10_prefactor": 12.9}, {"step": "Ir(chd)* → Ir(cyclo[CH2CHCHCHCHCH])* + H*", "rev-vdW-DF2": [-0.08, 0.57, 8.1, 8.8, 9.4], "r²SCAN+rVV10": [-0.14, 0.59, 7.8, 8.7, 9.2], "optB88-vdW": [-0.04, 0.58, 8.0, 8.8, 9.3], "RPBE": [0.04, 0.87, 4.9, 6.2, 7.2], "bonds_at_the_saddle": "C–H 1.53 Å", "log10_prefactor": 13.9}, {"step": "Ir(cyclo[CH2CHCHCHCHCH])* → Ir* + cyclo[CH2CHCHCHCHCH]*", "rev-vdW-DF2": [0.1, 0.68, 4.5, 5.6, 6.4], "r²SCAN+rVV10": [0.0, 0.62, 5.2, 6.2, 6.9], "optB88-vdW": [0.19, 0.78, 3.5, 4.8, 5.7], "RPBE": [0.91, 1.55, -4.7, -2.0, -0.1], "bonds_at_the_saddle": "Ir–C 2.31 Å", "log10_prefactor": 11.6}, {"step": "cyclo[CH2CHCHCHCHCH]* → C6H6* + H*", "rev-vdW-DF2": [-0.47, 0.44, 9.3, 9.9, 10.4], "r²SCAN+rVV10": [-0.54, 0.41, 9.6, 10.2, 10.6], "optB88-vdW": [-0.41, 0.54, 8.2, 9.0, 9.6], "RPBE": [-0.35, 0.55, 8.1, 9.0, 9.6], "bonds_at_the_saddle": "C–H 1.50 Å", "log10_prefactor": 13.8}, {"step": "(MeCp)* → cyclo[C(CH2)CHCHCHCH]* + H*", "rev-vdW-DF2": [-0.49, 0.51, 9.1, 9.9, 10.4], "r²SCAN+rVV10": [-0.62, 0.43, 9.9, 10.5, 11.0], "optB88-vdW": [-0.43, 0.61, 8.0, 9.0, 9.6], "RPBE": [-0.32, 0.66, 7.5, 8.5, 9.3], "bonds_at_the_saddle": "C–H 1.38 Å", "log10_prefactor": 14.3}, {"step": "cyclo[C(CH2)CHCHCHCH]* → cyclo[C(CH)CHCHCHCH]* + H*", "rev-vdW-DF2": [0.59, 1.1, 2.6, 4.4, 5.7], "r²SCAN+rVV10": [0.54, 1.11, 2.6, 4.4, 5.7], "optB88-vdW": [0.68, 1.21, 1.4, 3.4, 4.9], "RPBE": [0.67, 1.19, 1.7, 3.7, 5.1], "bonds_at_the_saddle": "C–H 1.51 Å", "log10_prefactor": 14.1}, {"step": "C6H6* → cyclo[CCHCHCHCHCH]* + H*", "rev-vdW-DF2": [0.56, 1.2, 2.2, 4.2, 5.7], "r²SCAN+rVV10": [0.47, 1.16, 2.6, 4.5, 5.9], "optB88-vdW": [0.62, 1.29, 1.2, 3.4, 4.9], "RPBE": [0.6, 1.26, 1.6, 3.7, 5.2], "bonds_at_the_saddle": "C–H 1.58 Å", "log10_prefactor": 14.7}, {"step": "cyclo[C(CH)CHCHCHCH]* → cyclo[C(C)CHCHCHCH]* + H*", "rev-vdW-DF2": [0.02, 0.63, 7.7, 8.7, 9.4], "r²SCAN+rVV10": [-0.04, 0.61, 8.0, 8.9, 9.6], "optB88-vdW": [0.08, 0.71, 6.9, 8.0, 8.8], "RPBE": [0.07, 0.69, 7.1, 8.2, 9.0], "bonds_at_the_saddle": "C–H 1.49 Å", "log10_prefactor": 14.3}, {"step": "cyclo[CCHCHCHCHCH]* → cyclo[CCCHCHCHCH]* + H*", "rev-vdW-DF2": [0.26, 1.01, 3.8, 5.6, 6.9], "r²SCAN+rVV10": [0.37, 1.17, 2.1, 4.2, 5.7], "optB88-vdW": [0.09, 0.84, 5.6, 7.1, 8.1], "RPBE": [-0.25, 0.51, 9.1, 10.0, 10.7], "bonds_at_the_saddle": "C–H 1.23 Å", "log10_prefactor": 14.5}, {"step": "cyclo[CCCHCHCHCH]* → CCHCHCHCHC*", "rev-vdW-DF2": [-0.6, 1.0, 3.3, 5.1, 6.3], "r²SCAN+rVV10": [-0.85, 1.04, 2.9, 4.7, 6.0], "optB88-vdW": [-0.36, 1.08, 2.5, 4.4, 5.7], "RPBE": [-0.09, 1.03, 3.0, 4.8, 6.1], "bonds_at_the_saddle": "C–C 1.85 Å", "log10_prefactor": 13.9}, {"step": "cyclo[C(C)CHCHCHCH]* → cyclo[C(C)CCHCHCH]* + H*", "rev-vdW-DF2": [0.34, 0.98, 4.6, 6.3, 7.4], "r²SCAN+rVV10": [0.34, 1.02, 4.2, 5.9, 7.1], "optB88-vdW": [0.28, 0.96, 4.9, 6.5, 7.6], "RPBE": [0.17, 0.84, 6.1, 7.5, 8.5], "bonds_at_the_saddle": "C–H 1.47 Å", "log10_prefactor": 14.9}, {"step": "cyclo[C(C)CCHCHCH]* → CCHCHCHCC*", "rev-vdW-DF2": [-0.29, 0.95, 4.1, 5.8, 7.0], "r²SCAN+rVV10": [-0.3, 1.03, 3.2, 5.1, 6.4], "optB88-vdW": [-0.37, 0.93, 4.3, 6.0, 7.2], "RPBE": [-0.51, 0.8, 5.7, 7.1, 8.2], "bonds_at_the_saddle": "C–C 1.96 Å", "log10_prefactor": 14.2}, {"step": "CCHCHCHCHC* → CCHCHCHCC* + H*", "rev-vdW-DF2": [0.47, 1.58, -1.3, 1.4, 3.4], "r²SCAN+rVV10": [0.55, 1.74, -3.0, 0.0, 2.2], "optB88-vdW": [0.34, 1.5, -0.5, 2.1, 4.0], "RPBE": [0.12, 1.29, 1.7, 4.0, 5.5], "bonds_at_the_saddle": "C–H 1.41 Å", "log10_prefactor": 15.3}, {"step": "CCHCHCHCC* → CCHCHCHC* + C*", "times": "2", "rev-vdW-DF2": [-0.56, 0.9, 4.0, 5.6, 6.7], "r²SCAN+rVV10": [-0.75, 0.92, 3.8, 5.4, 6.6], "optB88-vdW": [-0.4, 1.0, 3.0, 4.8, 6.0], "RPBE": [-0.23, 1.04, 2.5, 4.4, 5.7], "bonds_at_the_saddle": "C–C 1.92 Å", "log10_prefactor": 13.5}, {"step": "2 H* → H2*", "times": "9/2", "rev-vdW-DF2": [0.96, 1.01, 4.0, 6.0, 7.3], "r²SCAN+rVV10": [1.18, 1.19, 2.2, 4.4, 6.0], "optB88-vdW": [0.88, 0.95, 4.7, 6.5, 7.8], "RPBE": [0.77, 0.93, 4.9, 6.7, 7.9], "bonds_at_the_saddle": "H–H 0.76 Å", "log10_prefactor": 14.9}, {"step": "H2* → H2(g)", "times": "9/2", "rev-vdW-DF2": [0.05, 0.05, 11.1, 11.0, 11.0], "r²SCAN+rVV10": [0.06, 0.06, 11.0, 10.9, 10.9], "optB88-vdW": [0.06, 0.06, 11.0, 10.9, 10.9], "RPBE": [-0.02, 0.0, 11.8, 11.6, 11.5], "log10_prefactor": 11.4}, {"step": "Ir* → Ir(s)", "reaction_energy_eV": {"rev-vdW-DF2": -1.83, "r²SCAN+rVV10": -1.93, "optB88-vdW": -1.73, "RPBE": -1.72}}]}, {"dose": "NH3", "sum": "2 CCHCHCHC* + 12 NH3(g) + 2 C* → 12 HCN(g) + 15 H2(g)", "steps": [{"step": "CCHCHCHC* → CHCHCHC* + C*", "times": "2", "rev-vdW-DF2": [0.59, 1.66, -4.9, -1.9, 0.2], "r²SCAN+rVV10": [0.45, 1.64, -4.8, -1.8, 0.3], "optB88-vdW": [0.71, 1.67, -5.1, -2.1, 0.1], "RPBE": [0.73, 1.72, -5.6, -2.5, -0.3], "bonds_at_the_saddle": "C–C 2.58 Å", "log10_prefactor": 12.6}, {"step": "CHCHCHC* → CCHCHC* + H*", "times": "2", "rev-vdW-DF2": [-0.28, 0.32, 11.0, 11.4, 11.7], "r²SCAN+rVV10": [-0.36, 0.27, 11.6, 11.9, 12.1], "optB88-vdW": [-0.21, 0.43, 9.9, 10.5, 11.0], "RPBE": [-0.22, 0.39, 10.3, 10.8, 11.2], "bonds_at_the_saddle": "C–H 1.46 Å", "log10_prefactor": 14.3}, {"step": "CCHCHC* → CHCHC* + C*", "times": "2", "rev-vdW-DF2": [0.53, 1.65, -3.9, -0.9, 1.2], "r²SCAN+rVV10": [0.42, 1.69, -4.3, -1.3, 0.9], "optB88-vdW": [0.54, 1.65, -4.0, -0.9, 1.2], "RPBE": [0.57, 1.69, -4.3, -1.2, 0.9], "bonds_at_the_saddle": "C–C 2.13 Å", "log10_prefactor": 13.6}, {"step": "CHCHC* → CHC* + CH*", "times": "2", "rev-vdW-DF2": [0.0, 1.27, 0.6, 2.9, 4.5], "r²SCAN+rVV10": [-0.08, 1.32, 0.2, 2.5, 4.1], "optB88-vdW": [0.05, 1.3, 0.4, 2.7, 4.3], "RPBE": [0.01, 1.29, 0.5, 2.8, 4.4], "bonds_at_the_saddle": "C–C 2.00 Å", "log10_prefactor": 14.1}, {"step": "NH3(g) → NH3*", "times": "12", "rev-vdW-DF2": [-1.3, 0.0, 5.3, 5.2, 5.2], "r²SCAN+rVV10": [-1.48, 0.0, 5.3, 5.2, 5.2], "optB88-vdW": [-1.28, 0.0, 5.3, 5.2, 5.2], "RPBE": [-0.74, 0.0, 5.3, 5.2, 5.2]}, {"step": "CHC* → CH* + C*", "times": "2", "rev-vdW-DF2": [-0.72, 0.72, 5.1, 6.4, 7.3], "r²SCAN+rVV10": [-0.79, 0.73, 5.1, 6.4, 7.3], "optB88-vdW": [-0.68, 0.74, 5.0, 6.3, 7.2], "RPBE": [-0.65, 0.76, 4.8, 6.1, 7.1], "bonds_at_the_saddle": "C–C 2.29 Å", "log10_prefactor": 12.8}, {"step": "NH3* → NH2* + H*", "times": "12", "rev-vdW-DF2": [0.3, 1.32, 0.7, 2.7, 4.2], "r²SCAN+rVV10": [0.25, 1.41, -0.3, 2.0, 3.6], "optB88-vdW": [0.33, 1.33, 0.5, 2.6, 4.1], "RPBE": [0.44, 1.38, 0.0, 2.2, 3.8], "bonds_at_the_saddle": "N–H 1.66 Å", "log10_prefactor": 14.3}, {"step": "NH2* → NH* + H*", "times": "12", "rev-vdW-DF2": [-0.21, 1.04, 3.8, 5.5, 6.6], "r²SCAN+rVV10": [-0.25, 1.05, 3.7, 5.4, 6.6], "optB88-vdW": [-0.19, 1.1, 3.2, 5.0, 6.2], "RPBE": [-0.15, 1.13, 2.9, 4.7, 6.0], "bonds_at_the_saddle": "N–H 1.36 Å", "log10_prefactor": 14.6}, {"step": "CH* → C* + H*", "times": "4", "rev-vdW-DF2": [0.47, 1.1, 2.6, 4.5, 5.8], "r²SCAN+rVV10": [0.37, 1.05, 3.2, 4.9, 6.2], "optB88-vdW": [0.5, 1.17, 1.9, 3.9, 5.3], "RPBE": [0.54, 1.17, 1.9, 3.9, 5.3], "bonds_at_the_saddle": "C–H 1.53 Å", "log10_prefactor": 14.2}, {"step": "NH* → H* + N*", "times": "12", "rev-vdW-DF2": [0.21, 1.19, 2.1, 4.1, 5.5], "r²SCAN+rVV10": [0.14, 1.21, 2.0, 4.0, 5.4], "optB88-vdW": [0.23, 1.24, 1.6, 3.7, 5.1], "RPBE": [0.23, 1.2, 2.1, 4.1, 5.5], "bonds_at_the_saddle": "N–H 1.41 Å", "log10_prefactor": 14.6}, {"step": "C* + N* → CN*", "times": "12", "rev-vdW-DF2": [0.52, 2.03, -7.8, -4.0, -1.4], "r²SCAN+rVV10": [0.6, 2.18, -9.3, -5.3, -2.5], "optB88-vdW": [0.37, 2.03, -7.7, -4.0, -1.4], "RPBE": [0.28, 1.96, -7.0, -3.4, -0.8], "bonds_at_the_saddle": "C–N 1.79 Å", "log10_prefactor": 13.8}, {"step": "CN* + H* → HCN*", "times": "12", "rev-vdW-DF2": [-0.1, 0.95, 2.7, 4.4, 5.6], "r²SCAN+rVV10": [0.01, 1.07, 1.4, 3.3, 4.7], "optB88-vdW": [-0.05, 1.04, 1.8, 3.6, 4.9], "RPBE": [-0.02, 1.02, 2.0, 3.8, 5.1], "bonds_at_the_saddle": "C–H 1.32 Å", "log10_prefactor": 12.8}, {"step": "HCN* → HCN(g)", "times": "12", "rev-vdW-DF2": [1.42, 1.42, 2.4, 5.0, 6.7], "r²SCAN+rVV10": [1.67, 1.67, -0.2, 2.8, 4.9], "optB88-vdW": [1.27, 1.27, 3.9, 6.2, 7.8], "RPBE": [0.67, 0.67, 10.3, 11.5, 12.3], "log10_prefactor": 17.4}, {"step": "2 H* → H2*", "times": "15", "values": "as above"}, {"step": "H2* → H2(g)", "times": "15", "values": "as above"}]}]}, "competing_reactions": {"fastest_steps_of_each_reactant_and_ligand": {"Ir(MeCp)(chd)*": [{"step": "Ir(MeCp)(chd)* → Ir(chd)* + (MeCp)*", "values": "as above"}, {"step": "Ir(MeCp)(chd)* → Ir(cyclo[CH2CHCHCHCHCH])(MeCp)* + H*", "rev-vdW-DF2": [-2.83, 0.49, 8.9, 9.8, 10.4], "r²SCAN+rVV10": [-3.16, 0.63, 7.4, 8.5, 9.3], "optB88-vdW": [-2.6, 0.49, 9.0, 9.8, 10.4], "RPBE": [-1.2, 0.03, 13.0, 13.1, 13.1], "bonds_at_the_saddle": "C–H 1.60 Å", "log10_prefactor": 14.1}, {"step": "Ir(MeCp)(chd)* → Ir(cyclo[C(CH2)CHCHCHCH])(chd)* + H*", "rev-vdW-DF2": [-2.82, 0.6, 7.7, 8.8, 9.5], "r²SCAN+rVV10": [-3.1, 0.62, 7.5, 8.6, 9.3], "optB88-vdW": [-2.63, 0.71, 6.6, 7.8, 8.7], "RPBE": [-1.71, 0.58, 8.0, 9.0, 9.7], "bonds_at_the_saddle": "C–H 1.44 Å", "log10_prefactor": 14.1}, {"step": "Ir(MeCp)(chd)* → Ir(MeCp)(chd)(g)", "rev-vdW-DF2": [1.18, 1.18, 5.9, 8.1, 9.6], "r²SCAN+rVV10": [1.57, 1.57, 1.8, 4.6, 6.6], "optB88-vdW": [1.26, 1.26, 5.0, 7.3, 8.9], "RPBE": [-0.53, 0.0, 13.0, 13.1, 13.1], "log10_prefactor": 18.5}], "NH3*": [{"step": "NH3* → NH3(g)", "rev-vdW-DF2": [1.3, 1.3, 2.8, 4.9, 6.5], "r²SCAN+rVV10": [1.48, 1.48, 0.9, 3.4, 5.2], "optB88-vdW": [1.28, 1.28, 3.1, 5.2, 6.7], "RPBE": [0.74, 0.74, 8.8, 9.9, 10.7], "log10_prefactor": 16.4}, {"step": "NH3* + NH* → 2 NH2*", "rev-vdW-DF2": [0.52, 1.02, 2.5, 4.2, 5.4], "r²SCAN+rVV10": [0.5, 1.08, 2.0, 3.7, 5.0], "optB88-vdW": [0.53, 1.02, 2.5, 4.2, 5.4], "RPBE": [0.59, 1.04, 2.4, 4.1, 5.3], "bonds_at_the_saddle": "N–H 1.23 Å, H–N 1.35 Å", "log10_prefactor": 13.2}, {"step": "NH3* + N* → NH2* + NH*", "rev-vdW-DF2": [0.1, 1.17, 1.1, 3.0, 4.4], "r²SCAN+rVV10": [0.11, 1.29, -0.1, 2.0, 3.5], "optB88-vdW": [0.1, 1.14, 1.4, 3.2, 4.6], "RPBE": [0.21, 1.19, 0.9, 2.8, 4.2], "bonds_at_the_saddle": "N–H 1.16 Å, N–H 1.60 Å", "log10_prefactor": 13.3}, {"step": "NH3* → NH2* + H*", "values": "as above"}], "H2*": [{"step": "H2* → H2(g)", "values": "as above"}, {"step": "H2* → 2 H*", "rev-vdW-DF2": [-0.96, 0.06, 10.7, 10.8, 10.9], "r²SCAN+rVV10": [-1.18, 0.0, 11.3, 11.3, 11.3], "optB88-vdW": [-0.88, 0.07, 10.6, 10.7, 10.8], "RPBE": [-0.77, 0.16, 9.6, 9.9, 10.1], "bonds_at_the_saddle": "H–H 0.76 Å", "log10_prefactor": 11.3}], "(MeCp)*": [{"step": "(MeCp)* → cyclo[C(CH2)CHCHCHCH]* + H*", "values": "as above"}], "chd*": [{"step": "chd* → cyclo[CH2CHCHCHCHCH]* + H*", "rev-vdW-DF2": [-0.48, 0.44, 9.2, 9.8, 10.3], "r²SCAN+rVV10": [-0.6, 0.4, 9.6, 10.2, 10.6], "optB88-vdW": [-0.42, 0.53, 8.2, 9.0, 9.6], "RPBE": [-0.35, 0.56, 7.9, 8.8, 9.4], "bonds_at_the_saddle": "C–H 1.48 Å", "log10_prefactor": 13.7}, {"step": "chd* → chd(g)", "rev-vdW-DF2": [2.53, 2.53, -7.9, -3.2, 0.0], "r²SCAN+rVV10": [2.96, 2.96, -12.5, -7.0, -3.3], "optB88-vdW": [2.38, 2.38, -6.3, -1.9, 1.1], "RPBE": [0.81, 0.81, 10.5, 11.9, 12.9], "log10_prefactor": 19.0}]}, "the_precursor_alone": {"about": "One dose and purge of the precursor on the clean face at 400 °C, in rev-vdW-DF2's simulation.", "gases_given_off_less_taken_up_per_nm2": {"H2(g)": 6.2, "Ir(MeCp)(chd)(g)": -1.7, "C6H6(g)": 0.55}, "left_on_each_nm2": {"CCHCHCHC*": 2.6, "CCHCHC*": 0.82, "C*": 0.56}, "one_of_its_routes": "Ir(MeCp)(chd)(g) → Ir(s) + C6H6(g) + CCHCHCHC* + 3 H2(g) + C*", "steps": [{"step": "Ir(MeCp)(chd)(g) → Ir(MeCp)(chd)*", "values": "as above"}, {"step": "Ir(MeCp)(chd)* → Ir(chd)* + (MeCp)*", "values": "as above"}, {"step": "Ir(chd)* → Ir(cyclo[CH2CHCHCHCHCH])* + H*", "values": "as above"}, {"step": "Ir(cyclo[CH2CHCHCHCHCH])* → Ir* + cyclo[CH2CHCHCHCHCH]*", "values": "as above"}, {"step": "cyclo[CH2CHCHCHCHCH]* → C6H6* + H*", "values": "as above"}, {"step": "(MeCp)* → cyclo[C(CH2)CHCHCHCH]* + H*", "values": "as above"}, {"step": "cyclo[C(CH2)CHCHCHCH]* → cyclo[C(CH)CHCHCHCH]* + H*", "values": "as above"}, {"step": "C6H6* → C6H6(g)", "rev-vdW-DF2": [2.29, 2.29, -6.0, -1.8, 1.1], "r²SCAN+rVV10": [2.73, 2.73, -10.8, -5.8, -2.3], "optB88-vdW": [2.04, 2.04, -3.4, 0.3, 2.9], "RPBE": [0.5, 0.5, 13.0, 13.1, 13.1], "log10_prefactor": 18.3}, {"step": "cyclo[C(CH)CHCHCHCH]* → cyclo[C(C)CHCHCHCH]* + H*", "values": "as above"}, {"step": "cyclo[C(C)CHCHCHCH]* → cyclo[C(C)CCHCHCH]* + H*", "values": "as above"}, {"step": "cyclo[C(C)CCHCHCH]* → CCHCHCHCC*", "values": "as above"}, {"step": "CCHCHCHCC* → CCHCHCHC* + C*", "values": "as above"}, {"step": "2 H* → H2*", "times": "3", "values": "as above"}, {"step": "H2* → H2(g)", "times": "3", "values": "as above"}, {"step": "Ir* → Ir(s)", "values": "as above"}]}, "by_thermodynamics": {"about": "Each reactant's most favourable overall reaction by itself or with the film, whatever its rate, among the calculated solids and this network's gases, by rev-vdW-DF2's free energy at 300 °C.", "Ir(MeCp)(chd)": {"reaction": "Ir(MeCp)(chd)(g) → Ir(s) + 33/4 C(s) + 15/4 CH4(g)", "electronic energy, and free energy at 200, 300 and 400 °C with each gas at 1 bar, in eV": {"rev-vdW-DF2": [-5.45, -7.22, -7.55, -7.87], "r²SCAN+rVV10": [-5.63, -7.41, -7.73, -8.05], "optB88-vdW": [-5.64, -7.41, -7.74, -8.06], "RPBE": [-4.45, -6.23, -6.56, -6.87]}, "agreement": "The functionals agree on the sign at 300 °C, where they differ by up to 1.18 eV, or 16% of its mean size."}, "NH3": {"reaction": "NH3(g) → 3/2 H2(g) + 1/2 N2(g)", "electronic energy, and free energy at 200, 300 and 400 °C with each gas at 1 bar, in eV": {"rev-vdW-DF2": [0.84, -0.01, -0.12, -0.24], "r²SCAN+rVV10": [0.99, 0.14, 0.03, -0.09], "optB88-vdW": [0.77, -0.08, -0.19, -0.31], "RPBE": [0.8, -0.05, -0.16, -0.28]}, "agreement": "The functionals disagree on the sign at 300 °C, where they differ by up to 0.22 eV, or 176% of its mean size."}, "H2": "none"}, "decomposition_in_the_gas": {"method": "Single points in Gaussian bases in our DFT code, on PBE0-D3(BJ) structures, for the single steps that a search with the learned potential OrbMol-v2 found likeliest. Saddles have transition-state theory's rates, and bonds that break without one a ceiling, from rejoining at every collision. The rates are for 10 Pa of the vapour in 100 Pa of N2, and are forward ones alone, so less is lost where the products rejoin. Surfaces, chains and routes of several steps aren't counted, and can be far faster. Against 5 measured rates of silanes' and aluminium alkyls' eliminations at high pressure, the rates were off by a mean factor of 18.1 in ωB97M-V, 19.8 in PBE0-D3(BJ) and 86.0 in r²SCAN-D4. As free-energy barriers, in ωB97M-V, 8 differences between them of over 0.2 eV (0.68 on average) were 29% off, and 100% had the right sign. So ωB97M-V missed our pass mark (tenfold, with differences under 50% off and 85% right in sign). No transition metal's rate was checked, nor the slowing at low pressure. These rates aren't in the simulation.", "Ir(MeCp)(chd)": {"fastest_at_400_°C": "Ir(MeCp)(chd) → IrH(chd) + cyclo[C(CH2)CHCHCHCH]", "doubts": ["A cyclic diene can pass its hydrogens to the metal and on to another ligand, or lose them as H2, in several steps, which the total lacks."], "log10 of a ceiling on the calculated channels' forward rate per second at 200, 300 and 400 °C": {"ωB97M-V": [-22.2, -14.9, -9.7], "PBE0-D3(BJ)": [-22.1, -14.8, -9.7], "r²SCAN-D4": [-19.7, -12.8, -7.9], "ωB97M(2)": [-24.3, -16.7, -11.3], "CCSD(T)": [-21.0, -13.8, -8.8]}}, "NH3": {"fastest_at_400_°C": "NH3 → NH2 + H", "log10 of a ceiling on the calculated channels' forward rate per second at 200, 300 and 400 °C": {"ωB97M-V": [-38.2, -29.6, -23.6], "PBE0-D3(BJ)": [-36.8, -28.6, -22.7], "r²SCAN-D4": [-36.3, -28.1, -22.3], "ωB97M(2)": [-38.4, -29.8, -23.8], "CCSD(T)": [-37.9, -29.4, -23.5]}}, "H2": {"fastest_at_400_°C": "H2 → 2 H", "log10 of a ceiling on the calculated channels' forward rate per second at 200, 300 and 400 °C": {"ωB97M-V": [-39.8, -31.6, -25.8], "PBE0-D3(BJ)": [-38.0, -30.1, -24.5], "r²SCAN-D4": [-39.4, -31.3, -25.6], "ωB97M(2)": [-39.8, -31.6, -25.8], "CCSD(T)": [-40.2, -31.9, -26.1]}}}}, "simulated_growth": {"about": "Simulated every 25 °C. Growth is the metal's atoms a nm² in the last cycle, and counts from 0.15. It's unlimited, as in chemical vapour deposition, if it's over 30 or if a dose of the precursor by itself still deposits over a quarter as much after 200 to 1,900 s of it, on the shared steps, which lack any traps or routes that this cycle's add. That deposit may then still be changing, by tenfold or more. What one reactant deposits otherwise is named at about that share, and etching is a net loss of the metal. Such rates assume an endless supply of gas. Self-limited growth needn't be saturated, since the cycle may clear the residues that stop a reactant by itself. A window is where growth is self-limited, the metal's share of the deposit is within 9 at.% of the film's, the precursor doesn't go on depositing with its residues, and no foreign solid is named. One is named only if it's favoured at the end of every dose (in unlimited growth, of the precursor's), among the elements and the incomplete set of compounds, nearly all binary, that were calculated. The face also has to hold over one atom a nm² of each of its foreign elements, even if only in whole ligands, so a solid may be favoured within a window too. Of several, the one that gains most for each of its atoms is named, though another may be more stable. Wherever growth passed those tests as self-limited, up to five cycles were also run with the precursor's dose 100 times as long, and likewise with that of any co-reactant with Al or Zn. The precursor's part of a deposit is its metal, and that co-reactant's is all the rest. Unless that part was then under 4.5 atoms a nm², or under 7.5 times the usual growth, whole runs followed with the dose 10 and 100 times as long, and one that swings gives its mean. A rise from one length to the next is steep if each usual dose's length adds over 0.15 atoms a nm², and over a quarter of the usual growth. Growth doesn't count as self-limited where that part passes 45 atoms a nm² (80 for the precursor on a metal, with a co-reactant of Si or B, or with one of Al or Zn where the precursor alone deposits under 0.15) with or after a steep rise, even if it then levels off. Where the hundredfold dose gave under 45, but over 13.5 and over 22.5 times the usual growth, a dose 1,000 times as long was run too, which counts only if its own rise is steep. All those runs start from the clean face, which a longer dose can poison sooner, so a rise can be missed. The amounts are given up to 400 °C, and not for the further runs. All four functionals put every checked deposition from a halide, a carbonyl or RuO4 too far uphill, by about half of its enthalpy's mean size, so a lack of growth, or etching, may be false even where they agree.", "doubt": "The precursor's carbon has no sink in the model's main runs, so any that stays shuts the face, and limits the growth by assumption. A lack of deposition by the precursor alone, or a window's upper end, is therefore no sign that it's stable. In the other limit, if its carbon can also become graphite with no barrier, which may be too easy, the precursor alone first goes on depositing at 425 °C in rev-vdW-DF2. Only bare C atoms and chains become graphite, so any other fragments can jam the face, and delay that by over 100 K. Whether rev-vdW-DF2 has a window rests on which adsorbates are assumed to crowd each other.", "rev-vdW-DF2": {"outcomes": {"50 to 150 °C": "no growth of Ir, with solid C favoured", "175 °C": "no growth of Ir", "200 to 250 °C": "no growth of Ir, with solid C favoured", "275 °C": "no growth of Ir", "300 °C": "no growth of Ir, with solid C favoured", "325 to 350 °C": "self-limited growth, with solid C favoured", "375 to 650 °C": "self-limited growth"}, "°C": [100, 150, 200, 250, 300, 350, 400], "Ir in a cycle": [0, 0, 0, 0, 0.072, 0.91, 1.7], "Ir from the precursor alone, with no sink for its carbon": [0, 0, 0, 0, 0, 0, 0], "Ir from the precursor alone, if its residues can form solids, and its carbon graphite, with no barrier": [0, 0, 0, 0, 0, 0, 0], "C left in broken ligands by its first dose": [15, 14, 15, 15, 17, 18, 17], "at_300_°C_where_the_cycles_give_no_growth": {"left_on_each_nm2": {"CCHCHCHC*": 3.6, "C*": 0.23}, "most_limiting_step": "CCHCHCHC* → CHCHCHC* + C*, in the dose and purge of NH3. Its barrier on the bare face is 1.66 eV. Made ten times faster both ways, it raises the growth a few cycles later from 0.072 to 0.3, the most of 42 tried that pile up no residue. Over the last 20 of 200 more cycles the mean growth is 0.31 with that haste, and 0.072 without."}}, "r²SCAN+rVV10": {"outcomes": {"50 °C": "no growth of Ir", "75 to 175 °C": "no growth of Ir, with solid C favoured", "200 to 300 °C": "no growth of Ir", "325 to 650 °C": "self-limited growth"}, "°C": [100, 150, 200, 250, 300, 350, 400], "Ir in a cycle": [0, 0, 0, 0, 0, 0.78, 1.7], "Ir from the precursor alone, with no sink for its carbon": [0, 0, 0, 0, 0, 0, 0], "Ir from the precursor alone, if its residues can form solids, and its carbon graphite, with no barrier": [0, 0, 0, 0, 0, 0, 0], "C left in broken ligands by its first dose": [15, 16, 16, 16, 18, 19, 19], "at_300_°C_where_the_cycles_give_no_growth": {"left_on_each_nm2": {"CCHCHCHC*": 3.9}, "most_limiting_step": "None was confirmed. Making Ir(MeCp)(chd)* → Ir(chd)* + (MeCp)* ten times faster both ways raises the growth a few cycles later from 0.00016 to 0.00043, the most of 42 tried that pile up no residue, but that gain fades. Over the last 20 of 200 more cycles the mean growth is 7.2e-05 with that haste, and 4.9e-05 without. No other step was followed so long."}}, "optB88-vdW": {"outcomes": {"50 to 300 °C": "no growth of Ir, with solid C favoured", "325 to 375 °C": "self-limited growth, with solid C favoured", "400 to 650 °C": "self-limited growth"}, "°C": [100, 150, 200, 250, 300, 350, 400], "Ir in a cycle": [0, 0, 0, 0, 0.032, 0.74, 2.2], "Ir from the precursor alone, with no sink for its carbon": [0.018, 0, 0, 0, 0, 0, 0], "Ir from the precursor alone, if its residues can form solids, and its carbon graphite, with no barrier": [0.025, 0, 0, 0, 0, 0, 1.5], "C left in broken ligands by its first dose": [13, 16, 16, 17, 18, 19, 18], "at_300_°C_where_the_cycles_give_no_growth": {"left_on_each_nm2": {"CCHCHCHC*": 3.8, "C*": 0.073}, "most_limiting_step": "CCHCHCHC* → CHCHCHC* + C*, in the dose and purge of NH3. Its barrier on the bare face is 1.67 eV. Made ten times faster both ways, it raises the growth a few cycles later from 0.032 to 0.12, the most of 37 tried that pile up no residue. Over the last 20 of 200 more cycles the mean growth is 0.13 with that haste, and 0.032 without."}}, "RPBE": {"outcomes": {"50 to 650 °C": "no growth of Ir"}, "°C": [100, 150, 200, 250, 300, 350, 400], "Ir in a cycle": [0, 0, 0, 0, 0, 0, 0], "Ir from the precursor alone, with no sink for its carbon": [0, 0, 0, 0, 0, 0, 0], "Ir from the precursor alone, if its residues can form solids, and its carbon graphite, with no barrier": [0, 0, 0, 0, 0, 0, 0], "C left in broken ligands by its first dose": [0, 0, 0, 0, 0, 0, 0], "at_400_°C_where_the_cycles_give_no_growth": {"left_on_each_nm2": {}, "most_limiting_step": "Ir(MeCp)(chd)* → Ir(cyclo[CH2CHCHCHCHCH])(MeCp)* + H*, in the dose and purge of Ir(MeCp)(chd). Its barrier on the bare face is 0.03 eV. Made ten times faster both ways, it raises the growth a few cycles later from 3e-05 to 5.4e-05, the most of 35 tried that pile up no residue. Over the last 20 of 200 more cycles the mean growth is 5.4e-05 with that haste, and 3e-05 without."}}, "rev-vdW-DF2, if every adsorbate crowds every other": {"50 to 350 °C": "no growth of Ir, with solid C favoured", "375 to 475 °C": "self-limited growth, with solid C favoured", "500 to 650 °C": "self-limited growth"}}, "one_simulated_cycle": {"about": "Cycle 3 of rev-vdW-DF2's simulation at 400 °C, on each nm². Only the largest amounts are given.", "doses": [{"dose": "Ir(MeCp)(chd)", "gases_given_off_less_taken_up": {"H2(g)": 6.2, "Ir(MeCp)(chd)(g)": -1.7, "C6H6(g)": 0.55}, "left_after_its_purge": {"CCHCHCHC*": 2.6, "CCHCHC*": 0.82, "C*": 0.56}}, {"dose": "NH3", "gases_given_off_less_taken_up": {"H2(g)": 52, "NH3(g)": -37, "HCN(g)": 17, "N2(g)": 7.9}, "left_after_its_purge": {"N*": 4.4}}, {"dose": "H2", "gases_given_off_less_taken_up": {"H2(g)": -6.6, "NH3(g)": 4.4}, "left_after_its_purge": {}}]}, "simulated_window_up_to_400_°C": {"rev-vdW-DF2": "375 to 400 °C", "r²SCAN+rVV10": "325 to 400 °C", "optB88-vdW": "400 °C", "RPBE": "none", "agreement": "The functionals disagree on whether there is one.", "rev-vdW-DF2, if every adsorbate crowds every other": "none", "what the precursor's own deposition leaves of each window if its carbon can also become graphite with no barrier": {"rev-vdW-DF2": "375 to 400 °C", "r²SCAN+rVV10": "325 to 400 °C", "optB88-vdW": "none"}, "caveat": "Within rev-vdW-DF2's window, a long dose of the precursor by itself favours solid C. It might go on decomposing on that solid, which the model can't show, so a real window may end far lower.", "solids_within_a_cycle": "At 400 °C rev-vdW-DF2 favours solid C after Ir(MeCp)(chd), by 0.68 eV an atom. The model keeps such atoms on top, for another dose to remove, so a real film may be less pure, or that solid.", "self-limited growth, without the window's other conditions": {"rev-vdW-DF2": "325 to 400 °C", "r²SCAN+rVV10": "325 to 400 °C", "optB88-vdW": "325 to 400 °C", "RPBE": "none"}}}